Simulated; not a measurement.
{"formula": "C4H8AgNO2S", "space_group": "P2_12_12_1", "property": "refractive index and optical absorption", "method": {"name": "r²SCAN+rVV10 by independent particles, moved to HSE06's gap, without excitons, local fields, phonons or spin–orbit coupling", "program": "dft", "known_error": "In our tests on 54 crystals with direct gaps over 1.2 eV, it missed the refractive index measured below the gap by 3% on average, while Abbe numbers were about a quarter too high, and absorption near the edge was often only half the measured."}, "notes": ["Local fields would lower the index and the absorption most for light polarised perpendicular to its layers. In our tests on four layered semiconductors, that index less the one within the layers was 0.2 to 0.6 too high, so a large birefringence may be half the real one, and a small one many times too small or of the wrong sign.", "The remaining notes are on the crystal's structure and ground state.", "r²SCAN+rVV10 puts Cu's and Ag's filled d levels too high, so such a compound's gap is typically 0.6 to 1.1 eV too narrow, and can close."], "values": {"refractive_index_at_long_wavelengths": 1.77, "electronic_permittivity": 3.13, "refractive_index_at_589_nm": 1.8, "refractive_index_at_589_nm_by_polarisation": {"along a": 1.82, "along b": 1.8, "along c": 1.77}, "birefringence_at_long_wavelengths": 0.049, "birefringence_at_589_nm": 0.052, "abbe_number": 40, "onset_of_direct_absorption_at_1_per_μm_eV": 4.99, "onset_above_band_gap_eV": 0.11, "onset_of_direct_absorption_at_10_per_μm_eV": 5.96, "direct_absorption_at_589_nm_per_μm": 0, "efficiency_of_an_ideal_solar_cell_0.5_μm_thick_by_direct_absorption_percent": 0.0}, "structure": {"cell": {"a": 5.01, "b": 5.61, "c": 22.752}, "sites": [["Ag", "4a", -0.0189, 0.1033, 0.3318], ["C", "4a", 0.0313, 0.9169, 0.9579], ["C", "4a", 0.0268, 0.0357, 0.6762], ["C", "4a", 0.1056, 0.3, 0.8425], ["C", "4a", 0.2036, 0.3337, 0.9056], ["O", "4a", 0.0956, 0.6791, 0.7921], ["O", "4a", 0.2389, 0.9339, 0.1552], ["N", "4a", 0.1764, 0.7712, 0.3037], ["H", "4a", 0.0405, 0.3975, 0.9332], ["H", "4a", 0.0831, 0.7673, 0.9863], ["H", "4a", 0.0488, 0.6613, 0.659], ["H", "4a", 0.038, 0.6378, 0.3027], ["H", "4a", 0.0688, 0.3501, 0.5813], ["H", "4a", 0.099, 0.5395, 0.5184], ["H", "4a", 0.134, 0.536, 0.4061], ["H", "4a", 0.2459, 0.2127, 0.7625], ["S", "4a", 0.162, 0.9307, 0.4404]], "relaxed_in": "r²SCAN+rVV10", "starting_structure": "a measured one from the Crystallography Open Database"}, "ground_state": {"method": "r²SCAN+rVV10", "program": "dft", "energy_above_hull_meV_per_atom": 172, "magnetic_order": "none"}, "notes_on_the_results": {"notes": ["Every transition is moved up by 1.12 eV, which makes the least direct gap 4.94 eV, as in HSE06. The band gap in HSE06 is 4.88 eV, and without phonons nothing is absorbed between the two.", "The transition across r²SCAN+rVV10's least direct gap, at Γ, is forbidden or nearly so: its Kane energy 2|p|²/m is under 0.01 eV. The first transition at that point whose mean Kane energy is 1 eV or more lies 1.87 eV higher.", "Some polarisation reaches 1 per μm at 4.96 eV, and at 5.07 eV all of them do, a spread of 0.11 eV. By axis, it is first reached at 4.96 eV along a, 5.06 eV along b and 5.07 eV along c.", "Up to 12 eV, the mean ε₂, smoothed by 0.1 eV, has 6 peaks, of which the lowest in energy and the most prominent are 1.4 at 6.1 eV, 3.4 at 8.9 eV, 2.9 at 10.3 eV and 2.9 at 11.3 eV.", "The onsets share the error of HSE06's gap. In our tests on crystals other than halides to which it gave 4 to 6 eV, HSE06 missed 14 measured band gaps by 0.4 eV on average, nearly always too narrow, and 28 edges of absorption by as much, either way."]}, "run_times": {"this_property": ["HSE06 single point with band energies (68 atoms, 12 k-points, bands at 8 k-points): 67 s on 16 vCPUs (AMD EPYC).", "r²SCAN+rVV10 single point with independent-particle optics (68 atoms, 24 k-points, 12-point k-mesh for the optics, 291 bands, k·p interpolation between the k-points): 49 s on 16 vCPUs (AMD EPYC).", "r²SCAN+rVV10 single point with independent-particle optics (68 atoms, 24 k-points, 1 k-point for the optics, 101 empty bands): 44 s on 16 vCPUs (AMD EPYC).", "Together these used 43 vCPU-minutes."]}}